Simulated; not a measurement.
{"formula": "CoNiAl2", "space_group": "P4/mmm", "property": "surface energy and work function", "of": {"face": "(1 0 2)", "termination": "CoNiAl2, with CoNiAl2 at 2.01 Å beneath it as cut"}, "method": {"name": "r²SCAN on a slab", "program": "dft", "known_error": "In our r²SCAN tests on four faces of Fe and Ni, work functions were 0.25 to 1.0 eV too low, and Fe's mean surface energy matched measurement; other magnets' are untested."}, "notes": ["The slab was started in the crystal's magnetic order, and no other was tried at the face.", "The surface stress is rough: in our test on one face of a metal, it went from 0.8 to 1.9 N/m with the mesh and the thickness.", "The moments are sizes, for each element's outermost atoms, however deep those lie. Each is within a sphere whose radius is about 0.4 of its atom's shortest bond, so a change in that bond at the face changes the value by that alone.", "The cut breaks 17.3 Al–Al (2.76 to 2.88 Å), 17.3 Co–Al (2.45 Å), 17.3 Ni–Al (2.49 Å), 8.7 Co–Ni (2.82 Å), 4.3 Co–Co (2.87 Å) and 4.3 Ni–Ni (2.87 Å) bonds per nm², for the two new faces together.", "The slab is bare and stoichiometric. A learned potential (PET-OMat) chose its cut and starting positions, from which r²SCAN relaxed it. A reconstruction may have been missed, and no other thickness was tried.", "The remaining notes are on the crystal's structure and ground state.", "r²SCAN can give a metal moments that are too large, or that the real one lacks, and can choose the wrong order."], "structure": {"cell": {"a": 2.869, "c": 5.641}, "sites": [["Co", "1a", 0, 0, 0], ["Ni", "1b", 0, 0, 0.5], ["Al", "2h", 0.5, 0.5, 0.2446]], "relaxed_in": "r²SCAN", "starting_structure": "a calculated one from the Materials Project", "slab": {"atoms": 24, "thickness_A": 12.1, "surface_cell": {"a": 2.87, "b": 8.05, "gamma": 90.0}}}, "values": {"surface_energy_J_per_m2": 2.07, "work_function_eV": 4.79, "tensile_surface_stress_averaged_over_directions_N_per_m": 2.9, "outer_atoms_move_out_from_slab_middle_A": {"Al": 0.05, "Co": -0.01, "Ni": -0.12}, "moment_within_spheres_of_topmost_atoms_μB": {"Co": 1.13}, "their_moment_within_spheres_in_the_crystal_μB": {"Co": 0.77}}, "ground_state": {"method": "r²SCAN", "program": "dft", "energy_above_hull_meV_per_atom": 0, "magnetic_order": "ferromagnetic"}, "run_times": {"this_property": ["The learned potential PET-OMat, first guess at the structure, which DFT may not use (4 atoms): 13 s on 4 vCPUs (Intel Xeon).", "The learned potential PET-OMat, screening and relaxations of candidate slabs, 3 runs (at most 96 atoms): from 23 s (1 face) to 2.1 min (14 faces) on 16 vCPUs (AMD EPYC), summing to 2.9 min.", "r²SCAN relaxation in a fixed cell, 5 runs (spin-polarised, cell with vacuum): from 20 s (12 atoms, 169 k-points, 5 steps) to 44 s (24 atoms, 65 k-points, 5 steps) on 16 vCPUs (AMD EPYC), summing to 2.6 min.", "r²SCAN single point, 6 runs (spin-polarised): from 18 s (12 atoms, 361 k-points, cell with vacuum) to 46 s (24 atoms, 190 k-points, cell with vacuum) on 16 vCPUs (AMD EPYC), summing to 3.4 min.", "r²SCAN single point, 3 runs (4 atoms, spin-polarised): from 20 s (4,332 k-points) to 50 s (4,389 k-points) on 4 vCPUs (AMD EPYC), summing to 1.7 min.", "Together these used 2.5 vCPU-hours.", "These runs were for 5 cuts of its faces together."]}}